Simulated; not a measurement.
{"formula": "CoTa2O6", "space_group": "P4_2/mnm", "property": "orbital make-up of the electronic states", "method": {"name": "r²SCAN+U (U = 2.3 eV on Co), with Löwdin's projections of the states", "program": "our DFT code", "known_error": "In our tests on eleven compounds of Cr to Ni, VASP's U, which acts on other orbitals than our DFT code's, gave the d states 1 to 9 points more of the valence edge, in one made the lowest empty state another band's, and moved the d states' centre up by up to 0.4 eV and the anion's p down by up to 0.6 in the five where those were compared, while another choice of orbitals often changes a share by 10 to 60% of itself."}, "notes": ["Our DFT code projects the states on free atoms' orbitals, made orthogonal by Löwdin's method, and our own script averages over energy, so counts and shares are approximate.", "A shell's centre is the mean energy of the middle 80% of its filled states, over all its element's atoms, and its marks are the means around their 10% and 90% points. Its count includes its share of the bonds, so a formally empty shell has one too.", "What a shell has below the lowest energy that is counted, as in the 2s bands of N, O and F, is left out, so its count can be short.", "Energies are from the valence-band top, and states are counted down to −12 eV. A shell may have gaps between its marks, so its centre is a mean and needn't be a level. Weight in a distant band can pull a mark far out, and the centre too.", "The U lowers the filled states of the shell that it acts on and raises the empty ones, so these figures depend on its size.", "The shares of the highest filled and the lowest empty state are means over any states that are degenerate with them. Those within 0.3 eV can differ, since a flatter band nearby can outweigh that state.", "The rest of the states lies in shells that aren't named, such as most elements' outer s, or in no orbital, as between the atoms. Most metals' empty p shells aren't projected on, so their neighbours' counts and shares take in part of that weight.", "These states are calculated without spin–orbit coupling, which would split Ta 5d.", "The remaining notes are on the crystal's structure and ground state.", "In our tests on oxides, the gap in r²SCAN with a U missed measured ones by 0.5 eV on average, and was about as often too wide as too narrow.", "r²SCAN+U can choose the wrong magnetic order, or give one to a crystal that really has none."], "caution": "The crystal's structure or ground state is in some doubt; see the notes after the results.", "structure": {"cell": {"a": 4.749, "c": 9.162}, "sites": [["Co", "2a", 0, 0, 0], ["Ta", "4e", 0, 0, 0.331], ["O", "4f", 0.3113, 0.3113, 0], ["O", "8j", 0.2954, 0.2954, 0.3231]], "relaxed_in": "r²SCAN+U (U = 2.3 eV on Co)", "starting_structure": "a measured one from the Crystallography Open Database"}, "values": {"filled_shells": {"Co 3d": {"electrons_per_atom": 7.1, "centre_eV": -2.33, "lower_mark_eV": -5.0, "upper_mark_eV": -0.2}, "Ta 5d": {"electrons_per_atom": 2.3, "centre_eV": -4.38, "lower_mark_eV": -5.9, "upper_mark_eV": -2.0}, "O 2p": {"electrons_per_atom": 5.0, "centre_eV": -3.05, "lower_mark_eV": -5.5, "upper_mark_eV": -1.0}}, "shares_within_0.3_eV_of_the_valence_band_top_percent": {"Co 3d": 66, "O 2p": 30, "Ta 5d": 2, "the rest": 1}, "shares_within_0.3_eV_of_the_conduction_band_bottom_percent": {"Ta 5d": 71, "Co 3d": 20, "O 2p": 7, "the rest": 2}, "shares_of_the_highest_filled_state_percent": {"Co 3d": 58, "O 2p": 40, "Ta 5d": 1, "the rest": 1}, "shares_of_the_lowest_empty_state_percent": {"Ta 5d": 91, "O 2p": 5, "Co 3d": 3, "the rest": 1}}, "ground_state": {"method": "r²SCAN+U", "program": "our DFT code", "energy_above_hull_meV_per_atom": 0, "magnetic_order": "antiferromagnetic"}, "notes_on_the_results": {"notes": ["The remaining notes are on the crystal's structure and ground state.", "The electrons with a U may settle in several states, and this is the lowest that a search found in this cell."]}, "run_times": {"this_property": ["Our DFT code, r²SCAN+U single point with density of states (36 atoms, 54 k-points, 432-point k-mesh for the density of states, spin-polarised): 2.0 min on 16 vCPUs (AMD EPYC)."]}}